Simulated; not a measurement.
{"formula": "Cs3Cu2Cl5", "space_group": "Pnma", "property": "orbital make-up of the electronic states", "method": {"name": "r²SCAN+rVV10, with Löwdin's projections of the states", "program": "our DFT code", "known_error": "In our tests on 61 crystals, our DFT code and VASP agreed within 0.05 eV on a centre and 1 point on a share nine times in ten, but another choice of orbitals often changes a share by 10 to 60% of itself, and typically moves a centre by 0.1 eV, or by 0.3 for an early metal's d and 0.7 for a metal's p."}, "notes": ["Our DFT code projects the states on free atoms' orbitals, made orthogonal by Löwdin's method, and our own script averages over energy, so counts and shares are approximate.", "A shell's centre is the mean energy of the middle 80% of its filled states, over all its element's atoms, and its marks are the means around their 10% and 90% points. Its count includes its share of the bonds, so a formally empty shell has one too.", "Energies are from the valence-band top, and states are counted down to −12 eV, or −17 for Cs 5p and Cl 3p. A shell may have gaps between its marks, so its centre is a mean and needn't be a level. Weight in a distant band can pull a mark far out, and the centre too.", "The shares of the highest filled and the lowest empty state are means over any states that are degenerate with them. Those within 0.3 eV can differ, since a flatter band nearby can outweigh that state.", "The empty d shell of Cs isn't projected on, so the other atoms' shares take in part of that weight.", "These states are calculated without spin–orbit coupling, which would split Cs 5p.", "The remaining notes are on the crystal's structure and ground state.", "r²SCAN binds monovalent Cu in halides too weakly against divalent Cu and the metal, by 0.3 to 0.5 eV for each Cu atom in our tests against measurement. So it makes the real CuCl, CuBr and CuI unstable, and halides with less Cu too stable.", "r²SCAN+rVV10 puts Cu's and Ag's filled d levels too high, so such a compound's gap is typically 1 to 2 eV too narrow, and can close."], "caution": "Some of these results are doubtful; see the notes after them.", "structure": {"cell": {"a": 9.154, "b": 10.459, "c": 12.788}, "sites": [["Cs", "4c", 0.1011, 0.25, 0.0486], ["Cs", "8d", 0.0402, 0.5116, 0.3182], ["Cu", "4c", 0.202, 0.25, 0.4435], ["Cu", "4c", 0.2627, 0.25, 0.6315], ["Cl", "4c", 0.1773, 0.25, 0.7928], ["Cl", "4c", 0.3018, 0.25, 0.2858], ["Cl", "4c", 0.4686, 0.25, 0.0091], ["Cl", "8d", 0.191, 0.564, 0.051]], "relaxed_in": "r²SCAN+rVV10", "starting_structure": "a measured one from the Crystallography Open Database"}, "values": {"filled_shells": {"Cs 5p": {"electrons_per_atom": 6.0, "centre_eV": -8.25, "lower_mark_eV": -8.5, "upper_mark_eV": -7.8}, "Cu 3d": {"electrons_per_atom": 9.8, "centre_eV": -0.89, "lower_mark_eV": -3.2, "upper_mark_eV": -0.2}, "Cl 3p": {"electrons_per_atom": 5.7, "centre_eV": -3.57, "lower_mark_eV": -4.7, "upper_mark_eV": -1.8}}, "shares_within_0.3_eV_of_the_valence_band_top_percent": {"Cu 3d": 76, "Cl 3p": 20, "the rest": 3}, "shares_within_0.3_eV_of_the_conduction_band_bottom_percent": {"Cl 3p": 7, "Cu 3d": 3, "the rest": 90}, "shares_of_the_highest_filled_state_percent": {"Cu 3d": 78, "Cl 3p": 20, "the rest": 2}, "shares_of_the_lowest_empty_state_percent": {"Cl 3p": 5, "Cu 3d": 3, "the rest": 92}}, "ground_state": {"method": "r²SCAN+rVV10", "program": "our DFT code", "energy_above_hull_meV_per_atom": 9, "magnetic_order": "none"}, "notes_on_the_results": {"notes": ["The highest energy at which Cs 5p holds most of the states is −8.03 eV, and the next band begins 2.60 eV above that.", "The rest of the states lies in shells that aren't named, such as most elements' outer s, or in no orbital, as between the atoms. At the conduction-band bottom it is so large that the named shells are a poor description. Most metals' empty p shells aren't projected on, so their neighbours' counts and shares take in part of that weight.", "The remaining notes are on the crystal's structure and ground state.", "The crystal's relaxation moved far from the starting structure."]}, "run_times": {"this_property": ["Our DFT code, r²SCAN+rVV10 single point with density of states (40 atoms, 3×3×3 k-mesh, 180-point k-mesh for the density of states): 2.9 min on 16 vCPUs (AMD EPYC)."]}}